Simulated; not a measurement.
{"formula": "C12H8F2N2O2", "space_group": "P-1", "property": "refractive index and optical absorption", "method": {"name": "r²SCAN+rVV10 by independent particles, moved to HSE06's gap, without excitons, local fields, phonons or spin–orbit coupling", "program": "dft", "known_error": "In our tests on three crystals of molecules or rare-gas atoms the refractive index was 6 to 9% too high, partly because their relaxed cells are denser than the measured ones."}, "notes": ["Local fields, which are strong in a molecule or a molecular ion, would lower the index most along its bonds, and can halve the birefringence, though they hardly changed a carbonate's.", "The onsets rest on HSE06's gap, which is too narrow in such crystals, and leave out excitons, which lower a real edge and so take back much of that error, or reverse it. In our two tests, that gap lay 0.3 and 0.4 eV above the measured edge of absorption.", "Coordinates of k are in the reciprocal axes of the conventional cell.", "The remaining notes are on the crystal's structure and ground state.", "In a crystal of molecules, the gap in r²SCAN+rVV10 was typically 35 to 45% narrower than by G₀W₀ in our tests."], "caution": "Some of these results are doubtful; see the notes after them.", "structure": {"cell": {"a": 4.199, "b": 9.289, "c": 13.36, "alpha": 105.95, "beta": 88.82, "gamma": 96.74}, "sites": [["C", "2i", 0.0483, 0.427, 0.195], ["C", "2i", 0.0489, 0.8364, 0.892], ["C", "2i", 0.1042, 0.2792, 0.1889], ["C", "2i", 0.1502, 0.5415, 0.8753], ["C", "2i", 0.2238, 0.6927, 0.5705], ["C", "2i", 0.2427, 0.8021, 0.9632], ["C", "2i", 0.2965, 0.6549, 0.9564], ["C", "2i", 0.3031, 0.97, 0.6071], ["C", "2i", 0.3684, 0.8838, 0.2509], ["C", "2i", 0.378, 0.84, 0.6297], ["C", "2i", 0.4041, 0.1412, 0.2857], ["C", "2i", 0.4327, 0.1108, 0.666], ["H", "2i", 0.014, 0.9514, 0.8974], ["H", "2i", 0.0862, 0.4101, 0.5348], ["H", "2i", 0.1391, 0.9574, 0.5432], ["H", "2i", 0.2667, 0.7763, 0.2004], ["H", "2i", 0.3564, 0.8926, 0.026], ["H", "2i", 0.376, 0.2131, 0.6501], ["H", "2i", 0.4171, 0.3639, 0.3122], ["H", "2i", 0.4539, 0.6287, 0.0104], ["O", "2i", 0.0167, 0.6954, 0.4985], ["O", "2i", 0.2782, 0.5724, 0.5872], ["N", "2i", 0.2872, 0.0048, 0.2271], ["N", "2i", 0.3094, 0.2656, 0.2649], ["F", "2i", 0.1933, 0.5414, 0.2716], ["F", "2i", 0.2008, 0.3968, 0.8618]], "relaxed_in": "r²SCAN+rVV10", "starting_structure": "a measured one from the Crystallography Open Database"}, "values": {"refractive_index_at_long_wavelengths": 1.84, "electronic_permittivity": 3.38, "refractive_index_at_589_nm": 1.93, "refractive_index_at_589_nm_by_polarisation": {"at 41° from a": 1.49, "at 36° from b": 2.02, "at 44° from c": 2.19}, "birefringence_at_long_wavelengths": 0.586, "birefringence_at_589_nm": 0.705, "abbe_number": 11, "onset_of_direct_absorption_at_1_per_μm_eV": 3.02, "onset_above_band_gap_eV": 0.02, "onset_of_direct_absorption_at_10_per_μm_eV": 3.43, "direct_absorption_at_589_nm_per_μm": 0, "efficiency_of_an_ideal_solar_cell_0.5_μm_thick_by_direct_absorption_percent": 4.2}, "ground_state": {"method": "r²SCAN+rVV10", "program": "dft", "energy_above_hull_meV_per_atom": 281, "magnetic_order": "none"}, "notes_on_the_results": {"notes": ["Every transition is moved up by 0.72 eV, which makes the least direct gap 3.02 eV, as in HSE06. That is also its band gap, to within 0.02 eV.", "The transition across r²SCAN+rVV10's least direct gap, at the zone-boundary point k = (0.5, 0, −0.5), is weak: its Kane energy 2|p|²/m is 0.28 eV, as a mean over polarisations. The first transition at that point whose mean Kane energy is 1 eV or more lies 1.29 eV higher.", "Some polarisation reaches 1 per μm at 3.02 eV, but from 3.88 to 4.14 eV none does, and only at 4.30 eV do they all. The first polarisation lies at 46° from a and the last at 43° from c, 88° apart. In between, the strongest absorption falls back to 0.00 per μm, at 3.99 eV.", "Up to 10 eV, the mean ε₂, smoothed by 0.1 eV, has 7 peaks, of which the lowest in energy and the most prominent are 1.8 at 3.6 eV, 6.4 at 4.5 eV, 3.3 at 5.7 eV and 3.9 at 6.7 eV.", "Sunlight (AM1.5G) offers 1.9 mA/cm² above the band gap of 3.00 eV, of which a film 500 nm thick on a mirror, with no reflection at its front, absorbs 1.7. With only the radiative loss of a perfect absorber with that gap, a film's efficiency would be 4.2%.", "A weaker band lies below the main absorption, and the onset at 1 per μm may be either's.", "The remaining notes are on the crystal's structure and ground state.", "Its volume ends 5% smaller than in the measured structure from which it began. The calculation leaves out thermal and zero-point expansion."]}, "run_times": {"this_property": ["HSE06 single point with band energies (52 atoms, 24 k-points, bands at 5 k-points): 45 s on 32 vCPUs (AMD EPYC).", "r²SCAN+rVV10 single point with independent-particle optics (52 atoms, 36 k-points, 215 bands, k·p interpolation between the k-points): 36 s on 16 vCPUs (AMD EPYC).", "r²SCAN+rVV10 single point with independent-particle optics (52 atoms, 36 k-points, 1 k-point for the optics, 67 empty bands): 27 s on 16 vCPUs (AMD EPYC).", "Together these used 41 vCPU-minutes."]}}